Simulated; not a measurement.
{"formula": "Na2LaBiS4", "space_group": "P2/m", "property": "relaxed structure and formation energy", "method": {"name": "r²SCAN+rVV10", "program": "dft"}, "notes": ["A learned potential took the relaxation's first steps, and DFT finished it. No distortion of lower symmetry was looked for, except any that an order of spins or orbitals brings, so the crystal may be unstable against one.", "The values with spin–orbit coupling rest on a further run, with no atom moved. All the others leave it out. In our tests on four compounds of Pb, formation energies lay 0.12 eV per atom below measured enthalpies on average without the coupling, and 0.03 below with it.", "The hull is built from a list of measured and predicted phases of these elements, in the same method. Most of those were relaxed by a learned potential and then loosely by DFT, which in a few left the potential's cell as it was.", "Without spin–orbit coupling, which lowers free atoms of Tl, Pb, Bi and Po, the cohesive energy is too high.", "A label such as Na1 counts that element's sites, in the structure's order.", "The formation energy is relative to bcc Na, double hcp La, rhombohedral Bi and orthorhombic S₈.", "Our list of phases has no other structure of this formula, so none was compared.", "Without spin–orbit coupling, the gap in r²SCAN+rVV10 of a compound of Pb, Bi or Po can be far wider than the real one, as it is in PbTe and Bi₂Te₃.", "With spin–orbit coupling a gap in r²SCAN+rVV10 is usually too narrow, so it needn't be nearer the real one than the gap without."], "values": {"formation_energy_eV_per_atom": -1.512, "energy_above_hull_meV_per_atom": 0, "cohesive_energy_eV_per_atom": 4.18, "band_gap_eV": 2.19, "gap_is_direct": false, "least_direct_gap_eV": 2.51, "density_g_per_cm3": 4.46, "volume_Å3_per_atom": 24.29, "magnetic_order": "none", "formation_energy_with_spin_orbit_eV_per_atom": -1.467, "band_gap_with_spin_orbit_eV": 1.78, "least_direct_gap_with_spin_orbit_eV": 2.05, "dimensions_of_bonding": 3, "is_polar": false, "nearest_neighbours_Å": {"Bi–S": 2.83, "La–S": 2.88, "Na–S": 2.9}, "neighbours": {"Na1": "6 S (4 at 2.95 and 2 at 2.96 Å) [NaS₆ octahedron]", "Na2": "6 S (2 at 2.90 and 4 at 2.92 Å) [NaS₆ octahedron]", "La": "6 S (4 at 2.88 and 2 at 2.89 Å) [LaS₆ octahedron]", "Bi": "6 S (2 at 2.83 and 4 at 2.85 Å) [BiS₆ octahedron]", "S1": "1 Bi at 2.83 Å, 2 La at 2.88 Å and 3 Na (2 at 2.92 and 1 at 2.96 Å)", "S2": "2 Bi at 2.85 Å, 1 La at 2.89 Å and 3 Na (1 at 2.90 and 2 at 2.95 Å)"}, "lowest_mixture_of_other_formulas": [{"formula": "NaBiS2", "space_group": "R-3m", "share_of_atoms": 0.5, "formation_energy_eV_per_atom": -0.894, "structure_is_from": "the Materials Project"}, {"formula": "NaLaS2", "space_group": "R-3m", "share_of_atoms": 0.5, "formation_energy_eV_per_atom": -2.132, "structure_is_from": "the Materials Project"}], "energy_above_that_mixture_meV_per_atom": 0}, "structure": {"cell": {"a": 7.03, "b": 4.12, "c": 7.127, "beta": 109.74}, "sites": [["Na", "1a", 0, 0, 0], ["Na", "1f", 0, 0.5, 0.5], ["La", "1e", 0.5, 0.5, 0], ["Bi", "1g", 0.5, 0, 0.5], ["S", "2m", 0.2597, 0, 0.7484], ["S", "2n", 0.2594, 0.5, 0.2576]], "relaxed_in": "r²SCAN+rVV10", "before_relaxation": {"source": "a calculated one from the Alexandria database", "space_group": "P2/m", "cell": {"a": 7.147, "b": 4.157, "c": 7.173, "beta": 109.57}, "sites": [["Na", "1a", 0, 0, 0], ["Na", "1f", 0, 0.5, 0.5], ["La", "1e", 0.5, 0.5, 0], ["Bi", "1g", 0.5, 0, 0.5], ["S", "2m", 0.2646, 0, 0.7514], ["S", "2n", 0.2635, 0.5, 0.258]]}}, "notes_on_the_results": {"notes": ["Through its 6 S, Na1 shares edges with 6 Na, 4 La and 2 Bi, and corners with 6 Bi. Through its 6 S, Na2 shares edges with 6 Na, 2 La and 4 Bi, and corners with 6 La. Through its 6 S, La shares edges with 6 Na, 2 La and 4 Bi, and corners with 6 Na. Through its 6 S, Bi shares edges with 6 Na, 4 La and 2 Bi, and corners with 6 Na.", "No moments survive from a start with parallel spins.", "The band gap is indirect, from the zone-boundary point k = (0, 0.5, 0) to the zone-boundary point k = (0.5, 0, 0). The least direct gap lies at the zone-boundary point k = (0, 0, 0.5). Here k is in the reciprocal axes of the conventional cell."], "on_the_method": {"known_error": "On compounds with a large volume per atom in our tests, it missed measured formation enthalpies by 0.06 eV per atom and volumes by 1.7% on average. Its competing phases and elements may have used any of our builds. Put on one zero, their energies agreed within 0.13 meV per atom in nine of ten, but about one magnetic run in fifty ended in another state."}}, "run_times": {"relaxation_and_ground_state": ["The learned potential PET-MAD, first guess at the structure, which DFT may not use (8 atoms): 12 s on 4 vCPUs (AMD EPYC).", "r²SCAN+rVV10 single point, 3 runs (8 atoms): from 9 s (32 k-points) to 24 s (224 k-points) on 4 vCPUs (Intel Xeon), summing to 49 s.", "r²SCAN+rVV10 relaxation (8 atoms, 54 k-points, 5 steps): 23 s on 4 vCPUs (Intel Xeon).", "r²SCAN+rVV10 single point with band energies (8 atoms, 54 k-points, bands at 115 k-points): 9 s on 16 vCPUs (Intel Xeon).", "r²SCAN+rVV10 single point with band energies, 2 runs (8 atoms, 54 k-points): 13 s (bands at 11 k-points) and 17 s (bands at 45 k-points) on 4 vCPUs (Intel Xeon).", "r²SCAN+rVV10+SOC single point with band energies, 2 runs (8 atoms, 32 k-points): 7 s (bands at 12 k-points) and 15 s (with a search for the band edges over many further k-points) on 16 vCPUs (Intel Xeon).", "Together these used 16 vCPU-minutes."]}}